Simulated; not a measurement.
{"formula": "LaRhBi3", "space_group": "Pbcm", "property": "plasma frequency and Fermi velocity", "method": {"name": "r²SCAN+rVV10", "program": "The DFT code and BoltzTraP2 26.3.1", "known_error": "In our tests on 28 metals, its plasma frequencies missed the measured ones by 13% in the median and were mostly too high, most of all in the magnets Fe and FeSn, at 1.7 and 2.6 times the measured."}, "notes": ["BoltzTraP2 interpolated the bands from 3255 irreducible k-points. The sums over the Fermi surface are at 300 K, without spin–orbit coupling. The plasma frequency is Drude's, unscreened. All electrons are taken to have one mean free path λ, which isn't calculated. Correlations that make electrons heavier are left out."], "values": {"plasma_frequency_eV": 3.48, "rms_fermi_velocity_1e5_m_per_s": 4.99, "resistivity_times_mean_free_path_1e-16_ohm_m2": 23.7, "lowest_plasma_frequency_eV": 1.49, "highest_plasma_frequency_eV": 4.4, "resistivity_times_mean_free_path_along_best_axis_1e-16_ohm_m2": 16.6, "resistivity_times_mean_free_path_along_worst_axis_1e-16_ohm_m2": 92.5}, "structure": {"cell": {"a": 13.302, "b": 6.465, "c": 6.306}, "sites": [["La", "4d", 0.1975, 0.0025, 0.25], ["Rh", "4c", 0.4038, 0.25, 0], ["Bi", "4c", 0.0011, 0.25, 0], ["Bi", "4d", 0.277, 0.4994, 0.25], ["Bi", "4d", 0.4422, 0.8992, 0.25]], "relaxed_in": "r²SCAN+rVV10", "starting_structure": "a calculated one from the Alexandria database"}, "ground_state": {"method": "r²SCAN+rVV10", "program": "dft", "energy_above_hull_meV_per_atom": 31, "magnetic_order": "none"}, "notes_on_the_results": {"notes": ["The plasma frequency is 4.40 eV along c, 3.85 along b and 1.49 along a, with a root mean square of 3.48. On their own k-mesh, these sums have 0.50 states per eV and atom at the Fermi level.", "The resistivity times λ is 16.6 × 10⁻¹⁶ Ω m² along c, 18.1 along b and 92.5 along a, with a harmonic mean of 23.7."]}, "run_times": {"this_property": ["r²SCAN+rVV10 single point with band energies, 15 runs (20 atoms, 100 k-points): from 19 s (bands at 36 k-points) to 4.4 min (bands at 814 k-points) on 16 vCPUs (Intel Xeon), summing to 37 min.", "BoltzTraP2, band interpolation and Boltzmann transport, 5 runs (20 atoms, 10 bands): from 3 s (36 irreducible k-points) to 12 s (1,210 irreducible k-points) on 4 vCPUs (AMD EPYC), summing to 31 s.", "BoltzTraP2, band interpolation and Boltzmann transport (20 atoms, 10 bands, 3,255 irreducible k-points): 36 s on 32 vCPUs (AMD EPYC).", "Together these used 10 vCPU-hours."]}}